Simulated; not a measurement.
{"formula": "MgSO4·11H2O", "space_group": "P-1", "property": "effective masses", "method": {"name": "r²SCAN+rVV10 without spin–orbit coupling or phonons, as the bare bands' conductivity masses, averaged over each edge's carriers at 300 K", "program": "The DFT code and BoltzTraP2 26.3.1"}, "notes": ["A carrier's mass is the harmonic mean over directions.", "The distance to the next band is the least at one k-point, among the states within 0.1 eV of the edge.", "A density-of-states mass gives the effective density of states at 300 K, and can lie under the conductivity mass where a band isn't parabolic.", "Values are capped at 50 mₑ. A heavier mass is only rough, and the interpolation's noise can make it far too light.", "Coordinates of k are in the reciprocal axes of the conventional cell.", "The remaining notes are on the crystal's structure and ground state.", "In a crystal of molecules, the gap in r²SCAN+rVV10 was typically 35 to 45% narrower than by G₀W₀ in our tests."], "caution": "Some of these results are doubtful; see the notes after them.", "values": {"electron_mass_mₑ": 0.56, "electron_masses_by_direction_mₑ": {"along c": 0.61, "across that direction": 0.54}, "electron_density_of_states_mass_mₑ": 0.55, "effective_density_of_conduction_states_at_300_K_per_cm3": 1e+19, "conduction_bottom_at": "Γ", "distance_to_the_next_conduction_band_eV": 0.29, "hole_mass_mₑ": "over 50", "hole_masses_by_direction_mₑ": {"at 6° from a": 33, "at 6° from the normal to the ac plane": "over 50", "along c": "over 50"}, "hole_density_of_states_mass_mₑ": 20, "effective_density_of_valence_states_at_300_K_per_cm3": 2.3e+21, "valence_top_at": "zone-boundary point k = (0.5, 0.5, 0)", "distance_to_the_next_valence_band_eV": 0.01}, "structure": {"cell": {"a": 6.698, "b": 6.621, "c": 17.23, "alpha": 88.94, "beta": 89.66, "gamma": 62.07}, "sites": [["Mg", "1a", 0, 0, 0], ["Mg", "1b", 0, 0, 0.5], ["H", "2i", 0.0311, 0.5898, 0.2162], ["H", "2i", 0.0401, 0.0389, 0.6566], ["H", "2i", 0.0666, 0.7432, 0.7404], ["H", "2i", 0.0811, 0.91, 0.8426], ["H", "2i", 0.1224, 0.5833, 0.5708], ["H", "2i", 0.1299, 0.1909, 0.6124], ["H", "2i", 0.141, 0.2801, 0.4251], ["H", "2i", 0.1641, 0.0326, 0.2606], ["H", "2i", 0.2057, 0.6664, 0.1021], ["H", "2i", 0.2204, 0.2563, 0.974], ["H", "2i", 0.2381, 0.5659, 0.9209], ["H", "2i", 0.2639, 0.5874, 0.2318], ["H", "2i", 0.286, 0.1455, 0.0576], ["H", "2i", 0.283, 0.4001, 0.8541], ["H", "2i", 0.3044, 0.8735, 0.8841], ["H", "2i", 0.3401, 0.2992, 0.1582], ["H", "2i", 0.4065, 0.6855, 0.0633], ["H", "2i", 0.4015, 0.3806, 0.357], ["H", "2i", 0.4383, 0.8101, 0.5398], ["H", "2i", 0.4298, 0.1362, 0.3427], ["H", "2i", 0.4479, 0.7722, 0.4504], ["H", "2i", 0.4645, 0.0419, 0.1808], ["S", "2i", 0.4044, 0.3149, 0.7001], ["O", "2i", 0.001, 0.0909, 0.254], ["O", "2i", 0.0071, 0.2772, 0.4472], ["O", "2i", 0.0337, 0.1181, 0.6075], ["O", "2i", 0.1551, 0.8813, 0.8938], ["O", "2i", 0.1727, 0.5646, 0.1917], ["O", "2i", 0.1865, 0.1674, 0.0132], ["O", "2i", 0.208, 0.4339, 0.7528], ["O", "2i", 0.2513, 0.7134, 0.0536], ["O", "2i", 0.3089, 0.4029, 0.9098], ["O", "2i", 0.3235, 0.3158, 0.6204], ["O", "2i", 0.3446, 0.826, 0.4941], ["O", "2i", 0.3862, 0.2546, 0.3818], ["O", "2i", 0.441, 0.147, 0.1369], ["O", "2i", 0.4535, 0.5705, 0.2987], ["O", "2i", 0.4616, 0.9264, 0.272]], "relaxed_in": "r²SCAN+rVV10", "starting_structure": "a calculated one from the Materials Project"}, "ground_state": {"method": "r²SCAN+rVV10", "program": "dft", "energy_above_hull_meV_per_atom": 2, "magnetic_order": "none"}, "notes_on_the_results": {"notes": ["Holes, whose edge lies at the zone-boundary point k = (0.5, 0.5, 0): 32.8 mₑ at 6° from a, 190 at 6° from the normal to the ac plane and 3900 along c, with a harmonic mean of 83. Their density-of-states mass, with all bands and valleys, is 20.3 mₑ. At the edge's own wavevector, the next band lies 0.03 eV lower. Among the states within 0.1 eV of the edge, that vertical distance falls to about 0.01 eV."], "on_the_method": {"known_error": "We have no test on crystals of molecules or on bands as narrow as its holes', whose masses depend strongly on the functional, and whose real carriers often hop as small polarons."}}, "run_times": {"this_property": ["r²SCAN+rVV10 single point with band energies, 6 runs (78 atoms, 24 k-points): from 36 s (bands at 50 k-points) to 2.6 min (bands at 320 k-points) on 16 vCPUs (Intel Xeon), summing to 9.8 min.", "BoltzTraP2, band interpolation and Boltzmann transport (78 atoms, 12 bands, 434 irreducible k-points): 21 s on 4 vCPUs (Intel Xeon).", "Together these used 2.6 vCPU-hours."]}}